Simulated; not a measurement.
{"formula": "CuTiTeO6", "space_group": "C2/c", "property": "band gap", "method": {"name": "HSE06, without phonons or spin–orbit coupling, but for the values that name the coupling", "program": "dft", "known_error": "In our tests on nine magnetic oxides of copper, HSE06's gap was always wider than the measured one, by 1.4 eV on average."}, "notes": ["Whether the gap is direct is judged in the zone of the magnetic cell, which is twice as large as the crystal's primitive cell and folds its bands.", "Excitations within a partly filled d shell can absorb light far below this gap.", "That is with the moments along c, and is only an estimate, since a magnet's band edges may be other states in the two methods.", "The remaining notes are on the crystal's structure and ground state.", "r²SCAN can choose the wrong magnetic order, or give one to a crystal that really has none."], "caution": "The crystal's structure or ground state is in some doubt; see the notes after the results.", "structure": {"cell": {"a": 4.936, "b": 9.146, "c": 9.034, "beta": 91.41}, "sites": [["Cu", "4a", 0, 0, 0], ["Ti", "4e", 0, 0.3042, 0.25], ["Te", "4e", 0, 0.6293, 0.25], ["O", "8f", 0.1605, 0.4719, 0.364], ["O", "8f", 0.1799, 0.144, 0.3711], ["O", "8f", 0.1852, 0.2237, 0.8612]], "relaxed_in": "r²SCAN", "starting_structure": "a calculated one from the Alexandria database"}, "values": {"band_gap_eV": 3.47, "gap_type": "indirect", "least_direct_gap_eV": 3.62, "band_gap_with_spin_orbit_eV": 3.46, "sizes_of_the_largest_moments_within_atomic_spheres_μB": {"Cu": 0.79}}, "ground_state": {"method": "r²SCAN", "program": "dft", "energy_above_hull_meV_per_atom": 67, "band_gap_eV": 1.4, "band_gap_with_spin_orbit_eV": 1.39, "magnetic_order": "antiferromagnetic"}, "notes_on_the_results": {"notes": ["The gap with spin–orbit coupling is HSE06's, less the 0.01 eV that the coupling takes from the gap in r²SCAN on this structure.", "The remaining notes are on the crystal's structure and ground state.", "The crystal's relaxation began in space group P-31c with 18 atoms in the primitive cell, and didn't keep that symmetry.", "The crystal lies 67 meV per atom above another structure of this formula, one from our own calculations in space group Pc."]}, "run_times": {"this_property": ["HSE06 single point with band energies (36 atoms, 20 k-points, bands at 7 k-points, spin-polarised): 1.8 min on 16 vCPUs (AMD EPYC)."]}}